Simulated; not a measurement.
{"formula": "Y4IrTe2Se", "space_group": "P2/m", "property": "magnetic ground state among collinear orders", "method": {"name": "r²SCAN+rVV10", "program": "dft", "known_error": "On metals with no moment on V to Ni or in an f shell in our tests, it told rightly whether a magnet has a net moment or is an antiferromagnet in 4 of 7, gave moments to 7 of 18 that have no magnetic order, and made weak magnets' moments several times too large. Its competing phases and elements may have used any of our builds. Put on one zero, their energies agreed within 0.13 meV per atom in nine of ten, but about one magnetic run in fifty ended in another state."}, "notes": ["The moments are spins alone, and a site's is that within a sphere whose radius is about 0.4 of its atom's shortest bond.", "A label such as Y1 counts that element's sites, in the structure's order.", "The values leave out spin–orbit coupling."], "caution": "Some of these results are doubtful; see the notes after them.", "structure": {"cell": {"a": 7.352, "b": 4.13, "c": 7.463, "beta": 108.59}, "sites": [["Y", "2m", 0.2426, 0, 0.782], ["Y", "2n", 0.2191, 0.5, 0.2082], ["Ir", "1a", 0, 0, 0], ["Te", "1f", 0, 0.5, 0.5], ["Te", "1g", 0.5, 0, 0.5], ["Se", "1e", 0.5, 0.5, 0]], "relaxed_in": "r²SCAN+rVV10", "starting_structure": "a calculated one from the Alexandria database"}, "values": {"magnetic_order": "antiferromagnetic", "kind_of_order_is_decided_in_this_method": false, "net_moment_μB_per_formula_unit": 0.0, "site_moments_μB": {"Y1": [0.06, -0.06], "Y2": [0.06, -0.06], "Ir": [0.04, -0.04]}, "list_of_orders": [{"order": "the ground state's order", "energy_meV_per_magnetic_atom": -3.9}, {"order": "no moments", "energy_meV_per_magnetic_atom": 0}]}, "ground_state": {"method": "r²SCAN+rVV10", "program": "dft", "energy_above_hull_meV_per_atom": 30}, "notes_on_the_results": {"notes": ["By their coarse meshes of k-points, the list's energies can be several meV off.", "The magnetic order is undecided, since the lowest states are too close to rank with confidence. The values are for one of them. Spins are opposed in all of the Ir–Y1 pairs at 2.77 Å and in all of the Ir–Y2 pairs at 2.77 Å. The spins form alternating (100) layers, 1.6 to 3.8 Å apart. The pairs that Te or Se bridges at over 140° are Y–Se–Y at 5.84 Å (180°) and 5.91 Å (180°), all opposed; Y–Te–Y at 6.16 Å (180°) and 6.19 Å (180°), all parallel; and Y–Te–Y at 6.45 Å (180°) and 6.50 Å (180°), all opposed. Only some starts reach its moments, and DFT often gives such a metal moments that the real one lacks, so this one's may not be real.", "This is the lowest state found from eight collinear starts. The list's distances and energies, per Y or Ir atom, are from rougher runs with fewer k-points, on the structure relaxed from parallel spins. With the two compared states relaxed and with the full k-points, this state lies 2.5 meV per Y or Ir atom below the state without moments."]}}